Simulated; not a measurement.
{"formula": "Hf3AuC", "space_group": "Cmcm", "property": "electric field gradients and quadrupole couplings", "method": {"name": "r²SCAN", "program": "dft", "known_error": "These runs use's own PAW data, which differ from the ground state's."}, "notes": ["The gradients are for atoms at rest. Vzz is the tensor's principal value of largest size. A coupling is the size of eQVzz/h, for the isotope's tabulated quadrupole moment Q (Stone, IAEA, INDC(NDS)-0833, 2021). A site's number counts its element's sites in the structure's order.", "Spin–orbit coupling is left out, which can move the gradients at and beside Hf and Au. In our tests it moved some heavy elements' by next to nothing, and Bi's in Bi₂Se₃ by over half."], "caution": "Some of these results are doubtful; see the notes after them.", "values": {"sites": {"Hf1": {"Vzz_1e21_V_per_m2": -24.0, "asymmetry": 0.86, "isotope": "177Hf", "quadrupole_coupling_size_MHz": 1954, "highest_NQR_line_MHz": 386}, "Hf2": {"Vzz_1e21_V_per_m2": 14.2, "asymmetry": 0.03, "isotope": "177Hf", "quadrupole_coupling_size_MHz": 1161, "highest_NQR_line_MHz": 249}, "Au": {"Vzz_1e21_V_per_m2": 32.5, "asymmetry": 0.58, "Vzz_axis": "along a", "isotope": "197Au", "quadrupole_coupling_size_MHz": 429, "highest_NQR_line_MHz": 227}, "C": {"Vzz_1e21_V_per_m2": 0.28, "asymmetry": 0.59}}}, "structure": {"cell": {"a": 3.346, "b": 11.616, "c": 8.952}, "sites": [["Hf", "4c", 0, 0.0491, 0.25], ["Hf", "8f", 0, 0.3735, 0.0526], ["Au", "4c", 0, 0.748, 0.25], ["C", "4a", 0, 0, 0]], "relaxed_in": "r²SCAN", "starting_structure": "a calculated one from the Open Quantum Materials Database"}, "ground_state": {"method": "r²SCAN", "program": "dft", "energy_above_hull_meV_per_atom": 0, "magnetic_order": "none"}, "notes_on_the_results": {"notes": ["By Löwdin's projections in the DFT code, Au's d orbitals hold 9.43 electrons, and dxy + dx²−y² − (dxz + dyz)/2 − dz² is −0.05, with z along the axis of Vzz. These counts move charge from anions to cations, so they compare only between sites with like neighbours, and to about 0.03 electron. A positive imbalance makes Vzz more positive, but uneven p orbitals, which aren't counted, often outweigh it.", "The gradient at Au is less sure than the known error says. Those of linear gold(I) were 11 to 38% too small, and those of square-planar gold(III) up to 1.9 mm/s off, most of all where the measured one is near zero.", "At Hf1, Hf2 and C, a coarser mesh of k-points may change the gradient by up to a quarter, or by 0.04 × 10²¹ V/m² where it is small.", "Where the asymmetry is near 1, Vzz's sign and axis say little."]}, "run_times": {"this_property": ["r²SCAN single point with electric field gradients (10 atoms, 2,304 k-points): 51 s on 16 vCPUs (Intel Xeon).", "r²SCAN single point with electric field gradients on a coarser k-mesh as a check (10 atoms, 1,176 k-points): 2.6 min on 4 vCPUs (Intel Xeon).", "r²SCAN single point (10 atoms, 576 k-points): 55 s on 4 vCPUs (AMD EPYC).", "Together these used 28 vCPU-minutes."]}}